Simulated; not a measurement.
{"series": "Ions by the loss of Br from MCl3Br, in the gas", "what_changes": "the central atom, M", "about": "These values are gathered from the members' own records, and the series may have further members that aren't given here. A pair of members is compared in the methods that have both. The methods disagree on it if two put it in opposite orders, each by more than any stated margin, and it's otherwise too close to tell if one is within that margin. Signs are counted likewise. A percentage is null where the mean size is within the margin. Agreement between methods doesn't show that they're right.", "quantities": [{"quantity": "the threshold at 0 K of dissociative attachment, with the electron on what is lost, in eV", "methods_and_checks": ["A threshold is the least energy that an electron has to bring for the parts at rest, with no barrier or resonance calculated, and a negative one means that the step gives out energy. Single points in PySCF, in a triple-zeta basis with diffuse functions (quadruple zeta for CCSD(T)), on ωB97X-D3(BJ) structures, with a shared spin–orbit shift and, unless the value is vertical, zero-point energy. A member may never have been made. Each ion has the lowest form that any start reached. Other isomers weren't searched for, and may lie lower. Thresholds of attachment aren't checked against measurements."], "members": [{"member": "e⁻ + TiCl3Br → TiCl3 + Br⁻", "note": "ωB97M-V is 0.42 eV from CCSD(T) for this value, so the main value is unsure. CCSD(T) is unsure, since its triples move it by 0.69 eV for this value.", "ωB97M-V": -0.38, "PBE0-D3(BJ)": -0.12, "r²SCAN-D4": 0.19, "B2GP-PLYP-D3(BJ)": 0.18, "CCSD(T)": 0.03}, {"member": "e⁻ + ZrCl3Br → ZrCl3 + Br⁻", "ωB97M-V": 0.86, "PBE0-D3(BJ)": 0.94, "r²SCAN-D4": 0.97, "B2GP-PLYP-D3(BJ)": 1.08, "CCSD(T)": 0.94}, {"member": "e⁻ + HfCl3Br → HfCl3 + Br⁻", "ωB97M-V": 1.22, "PBE0-D3(BJ)": 1.25, "r²SCAN-D4": 1.25, "B2GP-PLYP-D3(BJ)": 1.37, "CCSD(T)": 1.24}, {"member": "e⁻ + TaCl3Br → TaCl3 + Br⁻", "note": "The methods disagree on the spin of TaCl3: the triplet is lower in PBE0-D3(BJ), by up to 0.03 eV. The relaxed TaCl3 is taken as the singlet in every method. In ωB97M-V, TaCl3 is a mixture of spins (⟨S²⟩ is 0.43, against 0.00 for a pure singlet), and no energy is corrected for that.", "ωB97M-V": 0.29, "PBE0-D3(BJ)": 0.5, "r²SCAN-D4": 0.47, "B2GP-PLYP-D3(BJ)": 0.55, "CCSD(T)": 0.34}, {"member": "e⁻ + MoCl3Br → MoCl3 + Br⁻", "ωB97M-V": -0.62, "PBE0-D3(BJ)": -0.42, "r²SCAN-D4": -0.24, "B2GP-PLYP-D3(BJ)": -0.28, "CCSD(T)": -0.52}, {"member": "e⁻ + WCl3Br → WCl3 + Br⁻", "ωB97M-V": -0.13, "PBE0-D3(BJ)": -0.01, "r²SCAN-D4": 0.1, "B2GP-PLYP-D3(BJ)": 0.13, "CCSD(T)": -0.13}, {"member": "e⁻ + RuCl3Br → RuCl3 + Br⁻", "note": "The methods disagree on the spin of RuCl3Br: the quintet is lower in r²SCAN-D4, by up to 0.02 eV. The relaxed RuCl3Br is taken as the singlet in every method.", "ωB97M-V": -1.41, "PBE0-D3(BJ)": -1.28, "r²SCAN-D4": -1.17, "B2GP-PLYP-D3(BJ)": -1.0, "CCSD(T)": -1.32}, {"member": "e⁻ + IrCl3Br → IrCl3 + Br⁻", "note": "The doublet of IrCl3Br lies too close to its quartet to be sure of its spin.", "ωB97M-V": -1.71, "PBE0-D3(BJ)": -1.38, "r²SCAN-D4": -1.18, "B2GP-PLYP-D3(BJ)": -1.4, "CCSD(T)": -1.59}, {"member": "e⁻ + CCl3Br → CCl3 + Br⁻", "ωB97M-V": -1.04, "PBE0-D3(BJ)": -1.13, "r²SCAN-D4": -1.25, "B2GP-PLYP-D3(BJ)": -1.05, "CCSD(T)": -1.0}, {"member": "e⁻ + SiCl3Br → SiCl3 + Br⁻", "ωB97M-V": 0.68, "PBE0-D3(BJ)": 0.57, "r²SCAN-D4": 0.48, "B2GP-PLYP-D3(BJ)": 0.63, "CCSD(T)": 0.65}, {"member": "e⁻ + GeCl3Br → GeCl3 + Br⁻", "ωB97M-V": -0.14, "PBE0-D3(BJ)": -0.11, "r²SCAN-D4": -0.2, "B2GP-PLYP-D3(BJ)": -0.04, "CCSD(T)": -0.04}, {"member": "e⁻ + SnCl3Br → SnCl3 + Br⁻", "ωB97M-V": -0.28, "PBE0-D3(BJ)": -0.28, "r²SCAN-D4": -0.36, "B2GP-PLYP-D3(BJ)": -0.23, "CCSD(T)": -0.21}], "agreement": {"margin": 0.05, "all methods": {"on_each_member's_sign": {"agree": 9, "disagree": 2, "too_close_to_tell": 1}, "on_each_pair's_order": {"agree": 56, "disagree": 7, "too_close_to_tell": 3}}, "PBE0-D3(BJ) against ωB97M-V": {"on_each_member's_sign": {"agree": 11, "disagree": 0, "too_close_to_tell": 1}, "on_each_pair's_order": {"agree": 63, "disagree": 1, "too_close_to_tell": 2}, "mean_difference": 0.0992, "mean_absolute_difference_as_percent_of_the_mean_size": 18.2, "mean_absolute_difference_in_changes_between_members_as_percent_of_their_mean_size": 15.2}, "r²SCAN-D4 against ωB97M-V": {"on_each_member's_sign": {"agree": 10, "disagree": 2}, "on_each_pair's_order": {"agree": 56, "disagree": 6, "too_close_to_tell": 4}, "mean_difference": 0.143, "mean_absolute_difference_as_percent_of_the_mean_size": 32.2, "mean_absolute_difference_in_changes_between_members_as_percent_of_their_mean_size": 29.3}, "B2GP-PLYP-D3(BJ) against ωB97M-V": {"on_each_member's_sign": {"agree": 9, "disagree": 2, "too_close_to_tell": 1}, "on_each_pair's_order": {"agree": 60, "disagree": 2, "too_close_to_tell": 4}, "mean_difference": 0.217, "mean_absolute_difference_as_percent_of_the_mean_size": 31.1, "mean_absolute_difference_in_changes_between_members_as_percent_of_their_mean_size": 19.9}, "CCSD(T) against ωB97M-V": {"on_each_member's_sign": {"agree": 10, "disagree": 0, "too_close_to_tell": 2}, "on_each_pair's_order": {"agree": 62, "disagree": 3, "too_close_to_tell": 1}, "mean_difference": 0.0875, "mean_absolute_difference_as_percent_of_the_mean_size": 12.7, "mean_absolute_difference_in_changes_between_members_as_percent_of_their_mean_size": 9.9}}}, {"quantity": "the threshold at 0 K of dissociative ionisation, in eV", "methods_and_checks": ["A threshold is the least energy that an electron has to bring for the parts at rest, with no barrier or resonance calculated, and a negative one means that the step gives out energy. Single points in PySCF, in a triple-zeta basis with diffuse functions (quadruple zeta for CCSD(T)), on ωB97X-D3(BJ) structures, with a shared spin–orbit shift and, unless the value is vertical, zero-point energy. A member may never have been made. Each ion has the lowest form that any start reached. Other isomers weren't searched for, and may lie lower. The check that follows covers only the members that are marked as within it. On 16 measured thresholds of dissociative ionisation (of halomethanes, three hydrides and three carbonyls), ωB97M-V is off by a mean of 0.25 eV (2.1%), which passes the limit of 3% that was set beforehand, as do its trends."], "members": [{"member": "e⁻ + TiCl3Br → TiCl3⁺ + Br + 2 e⁻", "ωB97M-V": 12.02, "PBE0-D3(BJ)": 12.12, "r²SCAN-D4": 12.19, "B2GP-PLYP-D3(BJ)": 12.17, "CCSD(T)": 12.15}, {"member": "e⁻ + ZrCl3Br → ZrCl3⁺ + Br + 2 e⁻", "ωB97M-V": 11.98, "PBE0-D3(BJ)": 12.02, "r²SCAN-D4": 12.07, "B2GP-PLYP-D3(BJ)": 12.14, "CCSD(T)": 12.08}, {"member": "e⁻ + HfCl3Br → HfCl3⁺ + Br + 2 e⁻", "ωB97M-V": 12.23, "PBE0-D3(BJ)": 12.26, "r²SCAN-D4": 12.35, "B2GP-PLYP-D3(BJ)": 12.36, "CCSD(T)": 12.31}, {"member": "e⁻ + TaCl3Br → TaCl3⁺ + Br + 2 e⁻", "ωB97M-V": 11.21, "PBE0-D3(BJ)": 11.28, "r²SCAN-D4": 11.28, "B2GP-PLYP-D3(BJ)": 11.28, "CCSD(T)": 11.19}, {"member": "e⁻ + MoCl3Br → MoCl3⁺ + Br + 2 e⁻", "ωB97M-V": 11.72, "PBE0-D3(BJ)": 11.82, "r²SCAN-D4": 11.85, "B2GP-PLYP-D3(BJ)": 11.82, "CCSD(T)": 11.72}, {"member": "e⁻ + WCl3Br → WCl3⁺ + Br + 2 e⁻", "note": "The singlet of WCl3⁺ lies too close to its triplet to be sure of its spin.", "ωB97M-V": 11.41, "PBE0-D3(BJ)": 11.48, "r²SCAN-D4": 11.5, "B2GP-PLYP-D3(BJ)": 11.5, "CCSD(T)": 11.38}, {"member": "e⁻ + RuCl3Br → RuCl3⁺ + Br + 2 e⁻", "note": "The methods disagree on the spin of RuCl3Br: the quintet is lower in r²SCAN-D4, by up to 0.02 eV. The relaxed RuCl3Br is taken as the singlet in every method.", "ωB97M-V": 11.52, "PBE0-D3(BJ)": 11.47, "r²SCAN-D4": 11.41, "B2GP-PLYP-D3(BJ)": 11.53, "CCSD(T)": 11.45}, {"member": "e⁻ + IrCl3Br → IrCl3⁺ + Br + 2 e⁻", "note": "The spin–orbit shift, which is only rough for a transition metal's ions, is 0.32 eV for this value. The doublet of IrCl3Br lies too close to its quartet to be sure of its spin. Its own record has more doubts.", "ωB97M-V": 11.11, "PBE0-D3(BJ)": 11.27, "r²SCAN-D4": 11.34, "B2GP-PLYP-D3(BJ)": 11.09, "CCSD(T)": 11.1}, {"member": "e⁻ + SiCl3Br → SiCl3⁺ + Br + 2 e⁻", "ωB97M-V": 11.66, "PBE0-D3(BJ)": 11.79, "r²SCAN-D4": 11.79, "B2GP-PLYP-D3(BJ)": 11.7, "CCSD(T)": 11.74}, {"member": "e⁻ + GeCl3Br → GeCl3⁺ + Br + 2 e⁻", "ωB97M-V": 11.58, "PBE0-D3(BJ)": 11.68, "r²SCAN-D4": 11.72, "B2GP-PLYP-D3(BJ)": 11.65, "CCSD(T)": 11.66}, {"member": "e⁻ + SnCl3Br → SnCl3⁺ + Br + 2 e⁻", "ωB97M-V": 11.62, "PBE0-D3(BJ)": 11.68, "r²SCAN-D4": 11.75, "B2GP-PLYP-D3(BJ)": 11.68, "CCSD(T)": 11.7}], "agreement": {"margin": 0.05, "all methods": {"on_each_member's_sign": {"agree": 11, "disagree": 0}, "on_each_pair's_order": {"agree": 47, "disagree": 2, "too_close_to_tell": 6}}, "PBE0-D3(BJ) against ωB97M-V": {"on_each_member's_sign": {"agree": 11, "disagree": 0}, "on_each_pair's_order": {"agree": 49, "disagree": 0, "too_close_to_tell": 6}, "mean_difference": 0.0736, "mean_absolute_difference_as_percent_of_the_mean_size": 0.7, "mean_absolute_difference_in_changes_between_members_as_percent_of_their_mean_size": 15.8}, "r²SCAN-D4 against ωB97M-V": {"on_each_member's_sign": {"agree": 11, "disagree": 0}, "on_each_pair's_order": {"agree": 50, "disagree": 2, "too_close_to_tell": 3}, "mean_difference": 0.108, "mean_absolute_difference_as_percent_of_the_mean_size": 1.1, "mean_absolute_difference_in_changes_between_members_as_percent_of_their_mean_size": 21.2}, "B2GP-PLYP-D3(BJ) against ωB97M-V": {"on_each_member's_sign": {"agree": 11, "disagree": 0}, "on_each_pair's_order": {"agree": 50, "disagree": 0, "too_close_to_tell": 5}, "mean_difference": 0.0782, "mean_absolute_difference_as_percent_of_the_mean_size": 0.7, "mean_absolute_difference_in_changes_between_members_as_percent_of_their_mean_size": 16.6}, "CCSD(T) against ωB97M-V": {"on_each_member's_sign": {"agree": 11, "disagree": 0}, "on_each_pair's_order": {"agree": 50, "disagree": 0, "too_close_to_tell": 5}, "mean_difference": 0.0382, "mean_absolute_difference_as_percent_of_the_mean_size": 0.5, "mean_absolute_difference_in_changes_between_members_as_percent_of_their_mean_size": 18.9}}}, {"quantity": "the threshold at 0 K of dissociative attachment, with the electron on what remains, in eV", "methods_and_checks": ["A threshold is the least energy that an electron has to bring for the parts at rest, with no barrier or resonance calculated, and a negative one means that the step gives out energy. Single points in PySCF, in a triple-zeta basis with diffuse functions (quadruple zeta for CCSD(T)), on ωB97X-D3(BJ) structures, with a shared spin–orbit shift and, unless the value is vertical, zero-point energy. A member may never have been made. Each ion has the lowest form that any start reached. Other isomers weren't searched for, and may lie lower. Thresholds of attachment aren't checked against measurements."], "members": [{"member": "e⁻ + TiCl3Br → TiCl3⁻ + Br", "note": "ωB97M-V is 0.67 eV from CCSD(T) for this value, so the main value is unsure. CCSD(T) is unsure, since its triples move it by 1.05 eV for this value.", "ωB97M-V": 0.67, "PBE0-D3(BJ)": 1.11, "r²SCAN-D4": 1.68, "B2GP-PLYP-D3(BJ)": 1.42, "CCSD(T)": 1.34}, {"member": "e⁻ + ZrCl3Br → ZrCl3⁻ + Br", "note": "The methods disagree on the spin of ZrCl3⁻: the triplet is lower in PBE0-D3(BJ), by up to 0.02 eV. The relaxed ZrCl3⁻ is taken as the singlet in every method. In the reference determinant of B2GP-PLYP-D3(BJ), ZrCl3⁻ is a mixture of spins (⟨S²⟩ is 0.62, against 0.00 for a pure singlet), which makes B2GP-PLYP-D3(BJ) less sure.", "ωB97M-V": 2.67, "PBE0-D3(BJ)": 2.92, "r²SCAN-D4": 3.01, "B2GP-PLYP-D3(BJ)": 3.01, "CCSD(T)": 2.75}, {"member": "e⁻ + HfCl3Br → HfCl3⁻ + Br", "ωB97M-V": 3.11, "PBE0-D3(BJ)": 3.31, "r²SCAN-D4": 3.47, "B2GP-PLYP-D3(BJ)": 3.28, "CCSD(T)": 3.06}, {"member": "e⁻ + TaCl3Br → TaCl3⁻ + Br", "note": "The doublet of TaCl3⁻ lies too close to its quartet to be sure of its spin.", "ωB97M-V": 2.25, "PBE0-D3(BJ)": 2.35, "r²SCAN-D4": 2.51, "B2GP-PLYP-D3(BJ)": 2.54, "CCSD(T)": 2.29}, {"member": "e⁻ + MoCl3Br → MoCl3⁻ + Br", "note": "CCSD(T) is unsure, since its triples move it by 0.61 eV for this value.", "ωB97M-V": 0.1, "PBE0-D3(BJ)": 0.45, "r²SCAN-D4": 0.77, "B2GP-PLYP-D3(BJ)": 0.56, "CCSD(T)": 0.26}, {"member": "e⁻ + WCl3Br → WCl3⁻ + Br", "ωB97M-V": 1.26, "PBE0-D3(BJ)": 1.47, "r²SCAN-D4": 1.7, "B2GP-PLYP-D3(BJ)": 1.62, "CCSD(T)": 1.28}, {"member": "e⁻ + RuCl3Br → RuCl3⁻ + Br", "note": "The methods disagree on the spin of RuCl3Br: the quintet is lower in r²SCAN-D4, by up to 0.02 eV. The relaxed RuCl3Br is taken as the singlet in every method. CCSD(T) is unsure, since its triples move it by 0.85 eV for this value.", "ωB97M-V": -2.04, "PBE0-D3(BJ)": -1.6, "r²SCAN-D4": -1.22, "B2GP-PLYP-D3(BJ)": -1.43, "CCSD(T)": -1.88}, {"member": "e⁻ + IrCl3Br → IrCl3⁻ + Br", "note": "The spin–orbit shift, which is only rough for a transition metal's ions, is 0.32 eV for this value. The doublet of IrCl3Br lies too close to its quartet to be sure of its spin. Its own record has more doubts.", "ωB97M-V": -2.03, "PBE0-D3(BJ)": -1.39, "r²SCAN-D4": -0.95, "B2GP-PLYP-D3(BJ)": -1.53, "CCSD(T)": -1.78}, {"member": "e⁻ + SiCl3Br → SiCl3⁻ + Br", "ωB97M-V": 0.88, "PBE0-D3(BJ)": 1.04, "r²SCAN-D4": 1.12, "B2GP-PLYP-D3(BJ)": 1.02, "CCSD(T)": 1.0}, {"member": "e⁻ + GeCl3Br → GeCl3⁻ + Br", "ωB97M-V": -0.78, "PBE0-D3(BJ)": -0.59, "r²SCAN-D4": -0.59, "B2GP-PLYP-D3(BJ)": -0.61, "CCSD(T)": -0.62}, {"member": "e⁻ + SnCl3Br → SnCl3⁻ + Br", "ωB97M-V": -1.14, "PBE0-D3(BJ)": -1.01, "r²SCAN-D4": -1.01, "B2GP-PLYP-D3(BJ)": -1.13, "CCSD(T)": -1.08}], "agreement": {"margin": 0.05, "all methods": {"on_each_member's_sign": {"agree": 11, "disagree": 0}, "on_each_pair's_order": {"agree": 51, "disagree": 4}}, "PBE0-D3(BJ) against ωB97M-V": {"on_each_member's_sign": {"agree": 11, "disagree": 0}, "on_each_pair's_order": {"agree": 53, "disagree": 1, "too_close_to_tell": 1}, "mean_difference": 0.283, "mean_absolute_difference_as_percent_of_the_mean_size": 18.4, "mean_absolute_difference_in_changes_between_members_as_percent_of_their_mean_size": 8.6}, "r²SCAN-D4 against ωB97M-V": {"on_each_member's_sign": {"agree": 11, "disagree": 0}, "on_each_pair's_order": {"agree": 51, "disagree": 2, "too_close_to_tell": 2}, "mean_difference": 0.504, "mean_absolute_difference_as_percent_of_the_mean_size": 32.7, "mean_absolute_difference_in_changes_between_members_as_percent_of_their_mean_size": 17.9}, "B2GP-PLYP-D3(BJ) against ωB97M-V": {"on_each_member's_sign": {"agree": 11, "disagree": 0}, "on_each_pair's_order": {"agree": 53, "disagree": 1, "too_close_to_tell": 1}, "mean_difference": 0.345, "mean_absolute_difference_as_percent_of_the_mean_size": 22.4, "mean_absolute_difference_in_changes_between_members_as_percent_of_their_mean_size": 12.1}, "CCSD(T) against ωB97M-V": {"on_each_member's_sign": {"agree": 11, "disagree": 0}, "on_each_pair's_order": {"agree": 52, "disagree": 2, "too_close_to_tell": 1}, "mean_difference": 0.152, "mean_absolute_difference_as_percent_of_the_mean_size": 10.5, "mean_absolute_difference_in_changes_between_members_as_percent_of_their_mean_size": 8.7}}}]}